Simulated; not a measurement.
{"material": "amorphous SiO₂/largely crystalline HfO₂ with an oxide layer of 75% Sr and 25% Ga", "family": "dipole layers between amorphous silica and largely crystalline hafnia", "design": {"dopant": "Sr", "codopant": "Ga", "share": 25}, "added_cations_1e14_per_cm2": {"Ga": 1.81, "Sr": 5.44}, "method": "Learned potentials made this structure. NEP89 quenched the two films, and PET-MAD relaxed them, and then, with every mass set to 25 u, melted the middle of the stack at 5000 K, held it at 3200 K for 4.5 ps, cooled it to 1400 K in 9 ps and then to 100 K, and relaxed it. r²SCAN at 500 eV (PAW, Γ point, dipole correction) then relaxed it for up to 12 steps, towards 0.12 eV/Å. Atoms tagged 0 stayed where the potentials put them, and those tagged 2 moved as one body. The undoped stacks' and crystalline oxides' values were calculated beforehand in the DFT code, with the same PAW files. A threshold shift is the vacuum step of a blank, which is the same stack with a layer of HfO₂, less this stack's.", "check_against_measurements": "This method missed its check: for six elements, differences between mean shifts were 0.32 V off, where 0.25 was allowed and predicting no change gives 0.44. That supports a large change's direction, and not its size. The other quantities are unchecked. No measured shift was compared for Ga. Measured with Sr alone, in other stacks: the most negative of five caps of unknown dose (Kirsch et al., Applied Physics Letters, 2008), whose shifts were 0.25 to 0.6 V in size (Sivasubramani et al., VLSI Symposium 2007).", "limits": "There is no silicon channel, gate metal or fixed charge, and the layer was put at the interface by hand. The potentials have no explicit long-range electrostatics. PET-MAD's energies favour large dipoles more than r²SCAN's do, so it probably exaggerates differences between layers. The slab's free faces can set its gap. The melt's height is fixed by an assumed volume for each oxide, which the added thickness mostly repeats.", "note": "This is one small glass. Its step scatters from glass to glass by 0.6 to 1.2 V, depending on the layer, so only the mean of many is a prediction. A state's shares are as the DFT code divides it among the atoms, and another division would give other shares.", "zero_of_the_shifts": "The blank only adds HfO₂ to HfO₂, which should shift nothing, yet its vacuum step lies 0.26 ± 0.05 V from that of the stack with no layer, for an unknown cause. So the zero of these shifts is unsure by about that much, and those from the blank were mostly more negative than the measured ones.", "threshold_shift_of_all_cells_V": {"mean": -0.777, "standard_error": 0.074, "cells": 128, "mean_from_the_stack_with_no_layer": -0.512}, "r2SCAN": {"vacuum_step_hafnia_less_silica_eV": -1.138, "slab_gap_eV": 3.026, "highest_filled_state_shares": {"O": 0.93, "Si": 0.07, "Hf": 0.0, "Sr": 0.0, "Ga": 0.0}, "lowest_empty_state_shares": {"O": 0.41, "Si": 0.0, "Hf": 0.57, "Sr": 0.0, "Ga": 0.02}, "threshold_shift_V": -0.481, "largest_force_left_eV_per_angstrom": 0.14, "dopants": {"Ga": {"effective_coordination_number": 4.27, "oxygen_bond_angstrom": 1.918, "share_of_its_oxygens_on_Si": 0.11, "share_of_its_oxygens_on_Hf": 0.89}, "Sr": {"effective_coordination_number": 5.78, "oxygen_bond_angstrom": 2.589, "share_of_its_oxygens_on_Si": 0.76, "share_of_its_oxygens_on_Hf": 0.38}}, "Si_O_Si_bridges": 39, "oxygens_on_one_Si": 17, "O_O_bonds": 0}, "structure_from_the_learned_potentials": {"cell_angstrom": [10.5, 10.5, 29.0], "elements": "O O O O O O Si Si O Si Si O Si Si O O O Si O O O O O Si O Si O O O O O O Si O O Si Si Si O Si O O O O Si O O O Si O O Si Si Si O Si O O O Si O Si O O O Si O O O Si O O O Hf O Hf O O Hf O O O O O Hf Hf O O O O O O Hf O Hf O O O O Hf O O O O O O Hf Hf Hf Hf O O Hf O O O Hf Hf O O O Hf O O O Hf Hf Hf O Hf O O O Hf Hf O O Hf O O O O O Hf O Sr Sr O O Sr Ga O O Sr O Sr O O Sr O Ga", "tags": "01001011010111000000111110000110010111011001010100001110001000111111111121122112221212221211211211112221111212112222212221212222212112111211211111111111111111111", "positions_angstrom": [[6.141, 8.973, 7.353], [6.935, 3.744, 13.323], [9.391, 1.949, 9.112], [10.166, 5.298, 6.307], [0.905, 7.598, 9.839], [6.963, 2.756, 8.465], [8.268, 3.253, 9.275], [3.35, 9.135, 14.826], [1.742, 6.793, 5.534], [4.027, 10.186, 10.542], [8.683, 5.002, 6.913], [8.218, 0.168, 11.266], [7.126, 4.44, 11.893], [2.494, 1.345, 15.537], [5.403, 3.307, 6.507], [3.148, 7.397, 7.711], [1.824, 9.548, 8.036], [3.17, 6.574, 6.307], [3.683, 3.306, 8.485], [4.172, 9.455, 9.102], [5.525, 0.029, 11.116], [5.001, 2.85, 14.665], [8.901, 7.371, 10.472], [3.125, 1.755, 8.651], [3.72, 6.139, 10.392], [0.199, 6.823, 6.057], [8.494, 9.266, 6.629], [4.538, 7.1, 5.578], [6.724, 8.22, 5.057], [1.492, 2.072, 8.724], [2.37, 4.108, 12.185], [7.877, 6.436, 6.691], [0.592, 8.653, 8.623], [3.634, 0.911, 7.495], [10.077, 9.801, 9.106], [8.983, 0.247, 9.847], [10.383, 7.269, 11.135], [6.83, 10.174, 12.056], [7.638, 0.006, 8.867], [7.464, 7.262, 11.234], [10.17, 3.189, 16.72], [3.407, 5.007, 6.558], [8.854, 4.558, 8.486], [0.452, 5.765, 11.503], [5.357, 8.448, 5.996], [5.684, 4.532, 11.066], [4.016, 9.436, 6.338], [3.47, 1.26, 10.217], [8.147, 7.855, 5.847], [7.968, 3.675, 6.227], [6.979, 1.038, 6.52], [7.304, 10.127, 7.34], [0.417, 2.058, 9.886], [5.199, 5.76, 9.994], [6.641, 0.365, 13.452], [4.506, 4.257, 7.474], [0.11, 7.644, 7.459], [5.345, 5.358, 8.387], [7.042, 8.536, 12.089], [3.329, 9.028, 7.786], [9.567, 7.525, 5.079], [6.842, 2.643, 6.855], [8.038, 3.557, 10.835], [3.401, 0.305, 14.493], [3.073, 9.503, 11.616], [6.139, 3.961, 14.814], [0.442, 3.548, 10.492], [1.967, 8.547, 14.366], [6.314, 6.923, 10.15], [0.796, 4.212, 11.99], [3.704, 8.982, 16.422], [0.08, 0.87, 10.871], [10.364, 3.594, 23.941], [3.381, 9.811, 18.213], [7.11, 7.615, 19.686], [10.363, 10.285, 22.415], [5.113, 9.166, 22.128], [6.823, 5.119, 20.262], [5.217, 6.474, 19.711], [5.112, 6.444, 21.929], [5.114, 3.915, 22.119], [6.861, 3.595, 23.938], [0.956, 1.139, 15.067], [8.613, 9.17, 22.123], [6.851, 3.908, 18.219], [6.863, 5.033, 22.409], [10.365, 6.401, 23.881], [10.361, 1.151, 23.892], [5.492, 5.611, 17.913], [1.612, 9.165, 22.124], [10.419, 5.174, 20.327], [3.376, 5.646, 20.152], [1.612, 7.692, 23.512], [3.42, 0.435, 20.104], [0.571, 3.42, 15.01], [8.614, 3.92, 22.126], [6.438, 8.337, 16.721], [8.63, 9.91, 18.362], [8.648, 5.002, 18.337], [6.643, 9.154, 18.471], [5.12, 1.194, 21.931], [8.613, 6.447, 21.926], [3.36, 8.841, 23.943], [6.788, 0.149, 20.287], [10.127, 7.598, 19.623], [5.246, 2.907, 19.032], [5.029, 7.048, 15.977], [1.613, 2.446, 23.517], [8.616, 6.292, 19.85], [5.112, 7.694, 23.515], [1.846, 3.024, 18.875], [7.87, 2.279, 18.618], [10.365, 5.031, 22.409], [3.363, 6.398, 23.884], [1.617, 6.442, 21.926], [10.361, 8.842, 23.939], [3.363, 10.279, 22.414], [0.091, 9.078, 18.343], [6.862, 6.401, 23.883], [6.863, 8.843, 23.941], [8.614, 1.2, 21.931], [1.46, 1.362, 19.82], [1.615, 3.913, 22.122], [3.236, 6.333, 16.375], [3.364, 3.592, 23.94], [3.364, 5.031, 22.41], [8.612, 7.697, 23.511], [5.114, 2.447, 23.513], [3.365, 1.15, 23.884], [8.658, 0.954, 19.784], [1.609, 1.193, 21.934], [4.728, 8.293, 19.018], [0.867, 5.333, 15.12], [6.863, 10.285, 22.416], [10.477, 3.878, 18.499], [10.416, 10.39, 20.312], [5.712, 5.521, 14.903], [8.613, 2.447, 23.518], [2.054, 8.303, 19.013], [10.152, 2.375, 19.866], [6.867, 1.152, 23.892], [4.545, 8.156, 14.272], [3.286, 1.093, 16.916], [1.541, 6.532, 19.752], [0.376, 8.003, 16.783], [5.828, 0.769, 15.617], [1.883, 5.258, 9.24], [6.882, 3.557, 16.219], [1.402, 0.126, 18.229], [2.797, 7.169, 12.515], [1.404, 6.583, 16.303], [7.666, 5.93, 12.154], [5.33, 0.175, 18.18], [0.904, 10.263, 12.976], [2.525, 2.98, 15.312], [3.49, 3.965, 17.412], [10.38, 3.522, 13.1], [0.16, 8.2, 12.336], [4.289, 2.567, 12.397], [1.214, 5.524, 18.041], [5.199, 1.259, 19.828]]}, "structure_after_r2SCAN": {"cell_angstrom": [10.5, 10.5, 29.0], "elements": "O O O O O O Si Si O Si Si O Si Si O O O Si O O O O O Si O Si O O O O O O Si O O Si Si Si O Si O O O O Si O O O Si O O Si Si Si O Si O O O Si O Si O O O Si O O O Si O O O Hf O Hf O O Hf O O O O O Hf Hf O O O O O O Hf O Hf O O O O Hf O O O O O O Hf Hf Hf Hf O O Hf O O O Hf Hf O O O Hf O O O Hf Hf Hf O Hf O O O Hf Hf O O Hf O O O O O Hf O Sr Sr O O Sr Ga O O Sr O Sr O O Sr O Ga", "tags": "01001011010111000000111110000110010111011001010100001110001000111111111121122112221212221211211211112221111212112222212221212222212112111211211111111111111111111", "positions_angstrom": [[6.141, 8.973, 7.353], [7.25, 3.885, 13.262], [9.391, 1.949, 9.112], [10.166, 5.298, 6.307], [0.961, 7.65, 9.841], [6.963, 2.756, 8.465], [8.286, 3.24, 9.246], [3.659, 9.381, 14.559], [1.742, 6.793, 5.534], [4.008, 10.206, 10.542], [8.683, 5.002, 6.913], [8.221, 0.214, 11.258], [7.284, 4.532, 11.809], [2.658, 1.555, 15.231], [5.403, 3.307, 6.507], [3.148, 7.397, 7.711], [1.824, 9.548, 8.036], [3.17, 6.574, 6.307], [3.683, 3.306, 8.485], [4.172, 9.455, 9.102], [5.508, 0.037, 11.11], [5.192, 3.334, 14.594], [8.943, 7.674, 10.465], [3.158, 1.735, 8.613], [3.798, 6.178, 10.407], [0.199, 6.823, 6.057], [8.494, 9.266, 6.629], [4.538, 7.1, 5.578], [6.724, 8.22, 5.057], [1.5, 1.9, 8.6], [2.255, 4.396, 12.161], [7.877, 6.436, 6.691], [0.592, 8.653, 8.623], [3.783, 0.938, 7.48], [10.077, 9.801, 9.106], [8.979, 0.246, 9.84], [10.403, 7.312, 11.096], [6.82, 10.237, 12.038], [7.638, 0.006, 8.867], [7.503, 7.393, 11.172], [10.555, 3.629, 16.404], [3.407, 5.007, 6.558], [8.854, 4.558, 8.486], [0.183, 5.709, 11.153], [5.357, 8.448, 5.996], [5.806, 4.621, 11.05], [4.016, 9.436, 6.338], [3.453, 1.278, 10.203], [8.147, 7.855, 5.847], [7.968, 3.675, 6.227], [6.979, 1.038, 6.52], [7.304, 10.127, 7.34], [0.47, 1.982, 9.799], [5.274, 5.823, 9.98], [6.682, 0.48, 13.411], [4.506, 4.257, 7.474], [0.11, 7.644, 7.459], [5.345, 5.358, 8.387], [7.042, 8.602, 12.096], [3.329, 9.028, 7.786], [9.567, 7.525, 5.079], [6.842, 2.643, 6.855], [8.139, 3.571, 10.801], [3.515, 0.514, 14.15], [3.038, 9.515, 11.597], [6.451, 4.318, 14.657], [0.64, 3.467, 10.377], [2.227, 8.663, 14.41], [6.376, 7.009, 10.074], [0.704, 4.3, 11.804], [4.152, 9.374, 16.124], [0.105, 0.86, 10.851], [10.716, 4.012, 23.623], [3.716, 10.187, 17.917], [7.459, 7.998, 19.36], [10.714, 10.703, 22.098], [5.465, 9.584, 21.81], [7.166, 5.511, 19.944], [5.555, 6.877, 19.405], [5.464, 6.862, 21.611], [5.465, 4.333, 21.801], [7.213, 4.013, 23.621], [1.104, 1.324, 14.907], [8.964, 9.588, 21.805], [7.179, 4.311, 18.009], [7.214, 5.451, 22.091], [10.717, 6.819, 23.563], [10.712, 1.569, 23.575], [5.825, 6.02, 17.595], [1.964, 9.583, 21.806], [10.773, 5.574, 20.012], [3.727, 6.067, 19.857], [1.964, 8.11, 23.195], [3.762, 0.819, 19.792], [0.869, 3.842, 14.683], [8.966, 4.338, 21.809], [6.813, 8.729, 16.433], [8.968, 10.314, 18.063], [9.0, 5.388, 18.046], [7.001, 9.544, 18.172], [5.472, 1.612, 21.614], [8.965, 6.865, 21.608], [3.712, 9.259, 23.625], [7.134, 0.541, 19.983], [10.484, 8.006, 19.342], [5.545, 3.306, 18.735], [5.408, 7.405, 15.744], [1.965, 2.864, 23.2], [8.982, 6.7, 19.538], [5.464, 8.112, 23.198], [2.22, 3.399, 18.532], [8.164, 2.662, 18.352], [10.717, 5.449, 22.092], [3.715, 6.816, 23.567], [1.969, 6.86, 21.609], [10.713, 9.26, 23.622], [3.714, 10.697, 22.097], [0.412, 9.476, 18.044], [7.214, 6.819, 23.566], [7.215, 9.261, 23.624], [8.966, 1.617, 21.614], [1.803, 1.763, 19.496], [1.966, 4.33, 21.805], [3.584, 6.717, 16.07], [3.716, 4.01, 23.622], [3.716, 5.449, 22.092], [8.964, 8.115, 23.193], [5.466, 2.865, 23.196], [3.717, 1.568, 23.566], [9.006, 1.355, 19.483], [1.961, 1.61, 21.617], [5.072, 8.684, 18.713], [1.313, 5.737, 14.721], [7.215, 10.703, 22.099], [10.86, 4.313, 18.192], [10.765, 10.793, 19.999], [6.12, 5.898, 14.655], [8.965, 2.865, 23.2], [2.399, 8.69, 18.652], [10.504, 2.774, 19.515], [7.219, 1.57, 23.574], [4.776, 8.369, 13.963], [3.581, 1.44, 16.553], [1.897, 6.925, 19.414], [0.585, 8.336, 16.52], [6.089, 1.24, 15.511], [1.962, 5.359, 9.212], [7.203, 3.892, 16.032], [1.745, 0.51, 17.922], [2.852, 7.117, 12.549], [1.786, 7.162, 15.796], [7.814, 6.033, 12.003], [5.665, 0.571, 17.898], [0.888, 10.244, 12.979], [2.754, 3.142, 14.771], [3.807, 4.305, 16.964], [10.307, 3.683, 12.962], [0.367, 8.025, 12.394], [4.159, 2.802, 12.478], [1.591, 5.908, 17.737], [5.541, 1.658, 19.527]]}, "run_times": ["melt and quench of 2 cells with the learned potential PET-MAD, 64 runs (161 atoms): 2,079 to 7,228 s each on 4 vCPUs (AMD EPYC, Intel Xeon).", "r²SCAN relaxation, 128 runs (161 atoms): 100 to 903 s each on 16 vCPUs (AMD EPYC, Intel Xeon).", "HSE06 single point, 4 runs (161 atoms): 386 to 603 s each on 16 vCPUs (AMD EPYC)."]}